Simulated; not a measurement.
{"formula": "ThTe2I2", "space_group": "C2/m", "property": "spin–orbit splittings at the band edges", "method": {"name": "r²SCAN with spin–orbit coupling", "program": "dft", "known_error": "In our tests on 11 semiconductors with no atom heavier than tellurium, r²SCAN's split-off energies were typically 5% under the measured ones (in Carrier and Wei, arXiv:cond-mat/0403409), while its gaps are usually too narrow, and its spin splittings have had only one test against measurement (Sakano et al., arXiv:1205.3005)."}, "notes": ["The bands, and so the gap, were made self-consistent with spin–orbit coupling, with no atom moved.", "The crystal has an inversion, which with time reversal keeps every level twofold, so no band's spins are split.", "Coordinates of k are in the reciprocal axes of the conventional cell."], "caution": "The crystal's structure or ground state is in some doubt; see the notes after the results.", "values": {"r²SCAN_gap_without_the_coupling_eV": 1.01, "r²SCAN_gap_with_the_coupling_eV": 0.92, "valence_top_at": "near k = (0.29, 0, −0.29)", "conduction_bottom_at": "near k = (0.5, 0, −0.52)", "valence_spin_splitting_meV": 0, "valence_spin_splitting_coefficient_α_eV_Å": 0, "conduction_spin_splitting_meV": 0, "conduction_spin_splitting_coefficient_α_eV_Å": 0}, "structure": {"cell": {"a": 7.664, "b": 14.415, "c": 7.757, "beta": 110.69}, "sites": [["Th", "4g", 0, 0.1422, 0], ["Te", "4i", 0.1324, 0, 0.3424], ["Te", "4i", 0.3439, 0, 0.1215], ["I", "8j", 0.2294, 0.2081, 0.745]], "relaxed_in": "r²SCAN+rVV10", "starting_structure": "a measured one from the Crystallography Open Database"}, "ground_state": {"method": "r²SCAN+rVV10", "program": "dft", "energy_above_hull_meV_per_atom": 0, "magnetic_order": "none"}, "notes_on_the_results": {"notes": ["Without the coupling, neither edge is a threefold level that lies clear of the other bands, so no split-off energy is given.", "The remaining notes are on the crystal's structure and ground state.", "At its size, the gap in r²SCAN+rVV10 is typically 20 to 40% too narrow, by our tests, and can be under half the real one."]}, "run_times": {"this_property": ["r²SCAN single point, 2 runs (10 atoms): 11 s (3×3×3 k-mesh) and 31 s (108 k-points) on 4 vCPUs (AMD EPYC).", "r²SCAN single point with band energies, 2 runs (10 atoms, 3×3×3 k-mesh): 8 s (bands at 55 k-points) and 9 s (bands at 82 k-points) on 16 vCPUs (AMD EPYC).", "r²SCAN single point with band energies (10 atoms, 3×3×3 k-mesh, bands at 30 k-points): 15 s on 4 vCPUs (AMD EPYC).", "r²SCAN+SOC single point with band energies (10 atoms, 3×3×3 k-mesh, with a search for the band edges): 13 min on 16 vCPUs (AMD EPYC).", "Together these used 3.7 vCPU-hours."]}}